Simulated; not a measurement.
{"formula": "YbCo(OH)2Cl2", "space_group": "Pm", "property": "Bader charges", "method": {"name": "r²SCAN+U+rVV10 (U = 2.3 eV on Co), with Bader's analysis of the density", "program": "our DFT code", "known_error": "In our tests on over 100 crystals, our DFT code's and VASP's mean charges of an element differed by 0.01 e in the median, and by about 0.3 e at most, in perchlorates, where our DFT code's match a calculation with all the electrons."}, "notes": ["Sites are numbered by element in the order of the structure's list, and are given only where an element's atoms differ by 0.05 e or more.", "A Bader charge is not an oxidation state: in a salt it's usually smaller, and in an alloy it also counts how the atoms share the space.", "Our own script averages the atoms' charges, and gives any maximum of the density on a bond between two like atoms of a non-metal or metalloid to those atoms.", "Electrons between the atoms, as in an electride, count as an atom's unless the density has a maximum there.", "The values leave out spin–orbit coupling.", "The remaining notes are on the crystal's structure and ground state.", "r²SCAN binds trivalent Yb too weakly, by about 0.6 eV for each Yb atom beyond its usual error, and divalent YbCl₂ by 0.4, in our tests against measurement. It also puts Yb's filled 4f levels too high, which narrows the gap of a compound of divalent Yb or closes it.", "r²SCAN+U+rVV10 can choose the wrong magnetic order, or give one to a crystal that really has none.", "With a U, an order of the d orbitals can distort a crystal far more than it really does."], "caution": "The crystal's structure or ground state is in some doubt; see the notes after the results.", "structure": {"cell": {"a": 6.688, "b": 3.584, "c": 9.657, "beta": 92.31}, "sites": [["Yb", "1a", 0, 0, 0], ["Yb", "1b", 0.5, 0.5, 0.0015], ["Co", "1a", 0.2757, 0, 0.5648], ["Co", "1b", 0.8479, 0.5, 0.5016], ["O", "1a", 0.6696, 0, 0.9279], ["O", "1a", 0.7236, 0, 0.4521], ["O", "1b", 0.1425, 0.5, 0.4675], ["O", "1b", 0.1743, 0.5, 0.9305], ["H", "1a", 0.6624, 0, 0.8271], ["H", "1a", 0.6735, 0, 0.3571], ["H", "1b", 0.1645, 0.5, 0.3693], ["H", "1b", 0.1691, 0.5, 0.8297], ["Cl", "1a", 0.3423, 0, 0.1858], ["Cl", "1a", 0.9761, 0, 0.7052], ["Cl", "1b", 0.475, 0.5, 0.6895], ["Cl", "1b", 0.8416, 0.5, 0.1814]], "relaxed_in": "r²SCAN+U+rVV10 (U = 2.3 eV on Co)", "starting_structure": "a calculated one from the Open Quantum Materials Database"}, "values": {"mean_charges_e": {"Yb": 1.78, "Co": 1.2, "O": -1.31, "H": 0.59, "Cl": -0.76}, "charges_of_unlike_sites_e": {"Co1": 1.01, "Co2": 1.38, "O1": -1.37, "O2": -1.25, "O3": -1.26, "O4": -1.37}, "mean_basin_volumes_Å3": {"Yb": 14.2, "Co": 12.9, "O": 15.1, "H": 2.3, "Cl": 26.9}}, "ground_state": {"method": "r²SCAN+U+rVV10", "program": "our DFT code", "energy_above_hull_meV_per_atom": 125, "magnetic_order": "ferromagnetic", "kind_of_order_is_decided_in_this_method": false}, "notes_on_the_results": {"notes": ["The remaining notes are on the crystal's structure and ground state.", "The crystal's relaxation began in space group P3m1 with 8 atoms in the primitive cell, and didn't keep that symmetry.", "The lowest calculated mixture of competing phases rests on the fitted energy of Co, with which that metal's compounds are usually off by 0.1 eV for each of its atoms, and seldom by over 0.3. Alloys and other metal-rich compounds of Co are left out in r²SCAN+U+rVV10, and one of them might lower the mixture.", "The magnetic order is undecided, since an order that lay near or below parallel spins in rougher runs has no final run on this structure.", "The ground state's Fermi level lies less than 0.1 eV below a gap of about 1.1 eV, with 1 hole between them for every 16 atoms.", "The crystal comes out as a metal with its U, which suits insulators: a U favours moments, and an order of charges or orbitals that would open a gap can be missed."]}, "run_times": {"this_property": ["Our DFT code, r²SCAN+U+rVV10 single point with Bader charges, with its SCF unconverged (32 atoms, 288 k-points, spin-polarised): 11 min on 16 vCPUs (AMD EPYC).", "Our DFT code, r²SCAN+U+rVV10 single point with Bader charges (32 atoms, 288 k-points, spin-polarised): 37 min on 32 vCPUs (Intel Xeon).", "Together these used 23 vCPU-hours."]}}